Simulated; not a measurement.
{"formula": "Rb2NpSnTe4", "space_group": "P2/m", "property": "effective masses", "method": {"name": "r²SCAN+rVV10 without spin–orbit coupling or phonons, as the bare bands' conductivity masses, averaged over each edge's carriers at 300 K", "program": "The DFT code and BoltzTraP2 26.3.1", "known_error": "We have no test on magnets or on bands as narrow as its electrons', whose masses depend strongly on the functional, and whose real carriers often hop as small polarons."}, "notes": ["A carrier's mass is the harmonic mean over directions.", "The distance to the next band is the least at one k-point, among the states within 0.1 eV of the edge.", "The moments are held in their order, which a real crystal may have lost at 300 K. Another order, even of nearly the same energy, can halve or double a heavy mass.", "Values are capped at 50 mₑ. A heavier mass is only rough, and the interpolation's noise can make it far too light.", "In reality an actinide's 5f bands are much changed by spin–orbit coupling and by correlation, which are left out, so the figures for any edge that is made of them are only a rough guide.", "The remaining notes are on the crystal's structure and ground state.", "A partly filled 5f shell has several states in r²SCAN, and a calculation can end in one that is up to 0.1 eV per atom above the lowest, with another gap and another ranking of the magnetic orders.", "The ground state's moments on neptunium are the spins alone, without the orbital moments that spin–orbit coupling brings. The real moments on neptunium, and their order, may be quite different, or they may vanish.", "r²SCAN+rVV10 can choose the wrong magnetic order, or give one to a crystal that really has none."], "caution": "Some of these results are doubtful; see the notes after them.", "structure": {"cell": {"a": 8.008, "b": 4.573, "c": 8.68, "beta": 107.11}, "sites": [["Rb", "1a", 0, 0, 0], ["Rb", "1e", 0.5, 0.5, 0], ["Np", "1f", 0, 0.5, 0.5], ["Sn", "1g", 0.5, 0, 0.5], ["Te", "2m", 0.2267, 0, 0.6992], ["Te", "2n", 0.2552, 0.5, 0.301]], "relaxed_in": "r²SCAN+rVV10", "starting_structure": "a calculated one from the Alexandria database"}, "values": {"electron_mass_mₑ": 3.9, "electron_masses_by_direction_mₑ": {"along a": 1.9, "along b": 4.5, "normal to the ab plane": "over 50"}, "electron_density_of_states_mass_mₑ": 6.7, "effective_density_of_conduction_states_at_300_K_per_cm3": 4.3e+20, "distance_to_the_next_conduction_band_of_its_spin_eV": 0.03, "hole_mass_mₑ": 1.1, "hole_masses_by_direction_mₑ": {"at 6° from a": 0.49, "along b": 1.6, "at 6° from the normal to the ab plane": 5.0}, "hole_density_of_states_mass_mₑ": 1.6, "effective_density_of_valence_states_at_300_K_per_cm3": 5e+19, "distance_to_the_next_valence_band_of_its_spin_eV": 0.18}, "ground_state": {"method": "r²SCAN+rVV10", "program": "dft", "energy_above_hull_meV_per_atom": 43, "magnetic_order": "antiferromagnetic"}, "notes_on_the_results": {"notes": ["Electrons: 1.91 mₑ along a, 4.53 along b and 62 normal to the ab plane, with a harmonic mean of 3.95. Their density-of-states mass, with all bands and valleys, is 6.66 mₑ. At the edge's own wavevector, the next band of its spin lies 0.15 eV higher. Among the states within 0.1 eV of the edge, that vertical distance falls to about 0.03 eV.", "HSE06 puts a band edge in another valley, so the masses may differ from these.", "The gap of these bands, 0.26 eV, is well under HSE06's, 0.56, so their edges may be other states than the real ones, or have other shapes.", "The magnetic cell is twice as large as the crystal's primitive cell. That folds the bands, so the next band can be the same one, brought from another wavevector.", "The remaining notes are on the crystal's structure and ground state.", "In r²SCAN+rVV10, a gap as narrow as this crystal's is often half the real one, or less."]}, "run_times": {"this_property": ["r²SCAN+rVV10 single point with band energies, 7 runs (16 atoms, 64 k-points, spin-polarised): from 3.8 min (bands at 28 k-points) to 9.9 min (bands at 320 k-points) on 16 vCPUs (Intel Xeon), summing to 45 min.", "BoltzTraP2, band interpolation and Boltzmann transport (16 atoms, 10 bands, 716 irreducible k-points): 12 s on 4 vCPUs (AMD EPYC).", "Together these used 12 vCPU-hours."]}}